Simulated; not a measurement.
{"formula": "Rb2TeBr6", "space_group": "Fm-3m", "property": "relaxed structure and ground state", "method": {"name": "LAK", "program": "VASP 6.6.1", "in_general": "The crystal is relaxed with density functional theory in VASP, a plane-wave PAW code, using LAK, a meta-GGA functional, with spin. DFT starts from a learned potential's guess (PET-MAD or PET-OMat) where that lies near the starting structure, and from the starting structure too where the guess goes far. A few collinear magnetic orders are tried wherever a moment survives, and the relaxation keeps the starting symmetry unless such an order lowers it. All this is at 0 K, for perfectly ordered crystals, without zero-point energy, spin–orbit coupling, a Hubbard U or long-range dispersion forces. VASP gives the energies, forces and stresses, and our own optimiser moves the atoms and the cell, with the stress corrected for the finite cutoff."}, "structure": {"cell": {"a": 10.833}, "sites": [["Rb", "8c", 0.25, 0.25, 0.25], ["Te", "4a", 0, 0, 0], ["Br", "24e", 0.2526, 0, 0]], "relaxed_in": "LAK", "starting_structure": "a calculated one from the Materials Project", "before_relaxation": {"space_group": "Fm-3m", "cell": {"a": 11.128}, "sites": [["Rb", "8c", 0.25, 0.25, 0.25], ["Te", "4a", 0, 0, 0], ["Br", "24e", 0.2457, 0, 0]]}}, "values": {"volume_Å3_per_atom": 35.31, "density_g_per_cm3": 4.06, "formation_energy_eV_per_atom": -1.157, "band_gap_eV": 2.08, "least_direct_gap_eV": 2.37, "magnetic_order": "none"}, "notes_on_the_results": {"notes": ["Relaxed Rb₂TeBr₆: space group Fm-3m, 9 atoms in the primitive cell, 35.31 Å³ per atom, 4.06 g/cm³", "Neighbours: Rb has 12 Br at 3.83 Å [RbBr₁₂ cuboctahedron]. Te has 6 Br at 2.74 Å [TeBr₆ octahedron]. Br has 1 Te at 2.74 Å and 4 Rb at 3.83 Å.", "Formation energy: −1.157 eV per atom, from bcc Rb (space group Im-3m), trigonal Te (space group P3_121) and solid Br₂ (space group Cmce).", "Magnetism: no moments survive from a start with parallel spins.", "Band gap (LAK): 2.08 eV, indirect, from W to L. The least direct gap is 2.37 eV, at L."]}, "run_times": {"this_calculation": ["The learned potential PET-MAD, first guess at the structure, which DFT may not use (9 atoms): 13 s on 4 vCPUs (AMD EPYC).", "VASP, LAK single point (9 atoms, 16 k-points, spin-polarised, light settings): 2.1 min on 4 vCPUs (AMD EPYC).", "The learned potential PET-OMat, finite-difference Hessian to precondition DFT's relaxation, 2 runs (9 atoms): 8 to 10 s each on 4 vCPUs (AMD EPYC).", "VASP, LAK relaxation, 2 runs (9 atoms): 4.6 min (4×4×4 k-mesh, 3 steps) and 4.9 min (16 k-points, 4 steps) on 4 vCPUs (AMD EPYC).", "VASP, LAK single point with band energies (9 atoms, 3×3×3 k-mesh, bands at 33 k-points): 5.0 min on 4 vCPUs (AMD EPYC).", "Together these used 68 vCPU-minutes."]}}